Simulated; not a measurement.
{"formula": "LaFe2GeC", "space_group": "Cmcm", "property": "magnetic moments under pressure", "method": {"name": "r²SCAN, from cells of slightly less and more volume with the shape and atoms relaxed, at 0 K", "program": "dft", "known_error": "In our tests of r²SCAN on three strongly magnetic metals, the net moment's fall with pressure was within 12% of the measured one in two of them, but three times too small in YFe₂, and in 29 crystals whose d ln m/d ln V was 1 or more, another meta-GGA found no magnetic order in half, and typically differed by a factor of two in the rest."}, "notes": ["The remaining notes are on the crystal's structure and ground state.", "r²SCAN puts the magnetic metals Cr, Fe and Co too low in energy beside many of their compounds, so one that has been made can seem unstable, most of all where that element is among its competing phases.", "r²SCAN can give a metal moments that are too large, or that the real one lacks, and can choose the wrong order."], "values": {"log_moment_slope_with_log_volume": 1.06, "hydrostatic_bulk_modulus_GPa": 107}, "structure": {"cell": {"a": 3.936, "b": 11.142, "c": 7.278}, "sites": [["La", "4c", 0, 0.4512, 0.25], ["Fe", "8f", 0, 0.1615, 0.0586], ["Ge", "4c", 0, 0.7298, 0.25], ["C", "4a", 0, 0, 0]], "relaxed_in": "r²SCAN", "starting_structure": "a calculated one from the Alexandria database"}, "ground_state": {"method": "r²SCAN", "program": "dft", "energy_above_hull_meV_per_atom": 109, "magnetic_order": "antiferromagnetic"}, "notes_on_the_results": {"notes": ["With 2% less and more volume (steps of 0.02 in ln V), and the shape and atoms relaxed, in the same magnetic order, the pressure changes by +2.22 and −2.04 GPa, which is a bulk modulus of 107 GPa. Each 1% of volume changes a by 0.26%, b by 0.37% and c by 0.38%.", "The integral of the spin density's size, which is 1.17 μB per atom, changes by −2.19% when squeezed and by +2.06% when stretched, so d ln m/d ln V is 1.06."]}, "run_times": {"this_property": ["r²SCAN relaxation in a fixed cell, 6 runs (20 atoms, 270 k-points, spin-polarised): from 27 s (3 steps) to 92 s (4 steps) on 16 vCPUs, summing to 6.3 min."]}}